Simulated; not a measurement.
{"what": "The least recoil energy that knocks ZrF off a surface, as in sputtering and in the ion step of plasma atomic layer etching", "surface": "bare monoclinic ZrO₂(-111), then modified (O replaced by 2 F: 14 in the cell, or 10.5 per nm²)", "kick": "It's given to the group ZrF, led by its Zr, along the outward normal. All its atoms get the same velocity, whereas a real collision usually hits one. Of a recoil of the Zr alone, only 83% would be the motion of the group as a whole, so its threshold could be quite different.", "series": "Other records change the material, its ending, the modifier, its coverage, the kicked atoms or the angle.", "method": "Born–Oppenheimer molecular dynamics in plane-wave PAW DFT, with r²SCAN in VASP, a cutoff of 400 eV and no dipole correction. It has Γ alone, Gaussian smearing of 0.08 eV, whose free energy it follows, and the PAW files F, O and Zr_sv.", "search": "The kicked atoms are given one common velocity, and the rest start still, at 0 K. Velocity Verlet moves them on VASP's forces, with no thermostat and a time step that keeps each move under about 0.1 Å. As bonds stretch, the electrons are solved again from spin-polarised starts, and a lower state is taken. A trial near the threshold then goes back to about where that state became the lower. The energy that it still gains is added to the outward motion of the kicked atoms and their ligands. A trial ends once the leading atom has turned back, or has come clear, with whatever it carries, by 2.5 Å more than the covalent radii's sum and at least 4 Å, or by 0.8 Å less once it's over the whole slab and pulled by under 0.2 eV/Å. One that does neither in 1.6 ps or 700 steps, or that nears the slab's next image, counts as not leaving. One that is clear counts as leaving if it has energy to spare. That is its kinetic energy along the normal, less the binding that remains and the numerical drift of the total energy, of which a hot molecule, or one with atoms that weren't kicked, is charged only its rise's share. The binding comes from the slab and the fragment calculated apart, each neutral and as it stands. Kicks are tried until one that takes it off and one that doesn't lie within 6%. That assumes that a stronger kick never does less, which can fail where the atom runs into others or can take them with it. Where that seemed likely, a weaker kick was tried too.", "limits": "This is one site and one direction, and counts only the first flight. What leaves is taken to be neutral, and the electrons stay in their lowest state that was found. Their total spin is free to change, which a real flight may be too quick for, and would then cost more. There are no vibrations, which would spread the threshold, and no spin–orbit coupling, which would lower it for a heavy open-shell atom. It isn't the ion energy at which sputtering begins, since an ion passes on only part of its energy, and that has to be turned outwards.", "check_against_measurements": "Three thresholds in r²SCAN were checked against electron-beam damage. A threshold's largest part is the energy to free an atom, which was checked by 24 elements' cohesive energies, without zero-point or spin–orbit terms. In r²SCAN those are a mean of 0.36 eV (6%) off, and the differences between elements 0.51 eV (25%), of which 94% have the right sign. The three thresholds meet the marks that were set beforehand, and those differences miss theirs, of 20%. Neither check has a surface of this sort, so it's unchecked.", "slab": "Zr₃₆F₂₈O₅₈, over 133 Å². The slab was cut from the bulk crystal, with 3 trilayers, of which the lowest is held. Its back is bare and relaxed. The modified layer is the lowest, in r²SCAN+rVV10 in our DFT code, of those that learned potentials proposed after 16,227 trial structures. A plasma leaves a layer that is less ordered, and often thicker. Its lattice is r²SCAN+rVV10's, from our DFT code. Its free atoms were relaxed in r²SCAN in VASP, to a largest force of 0.04 eV/Å.", "threshold_in_r²SCAN": {"eV": 8.07, "between_eV": [7.853, 8.285], "found": "as the middle of those two kicks, to within 2.7%", "the_Zr_leaves_just_above_it_as": "ZrF₄"}, "the_kicked_atoms": {"about": "In r²SCAN, before the kick. Bonds are judged by distance, up to 1.25 times the covalent radii's sum, but none is counted between a compound's cations, and only one for an H on a non-metal. Bader's charges scatter by about 0.1 e between like atoms.", "kicked_mass_Da": 110.2, "depth_of_the_Zr_under_the_highest_atom_Å": 1.86, "bonds_to_the_rest_Å": {"Zr–F": [2.01, 2.04, 2.16, 2.17, 2.19, 2.27]}, "bonds_within_the_group_Å": {"Zr–F": [1.88]}, "Bader_charges_e": {"the_kicked_Zr": 2.86, "the_whole_group": 2.21, "mean_of_the_atoms_that_hold_it": {"F": -0.74}}, "the_slab's_gap_on_these_k_points_eV": 4.12}, "frozen_removal_energy": {"about": "The energy to take the kicked atoms far away with every atom frozen, theirs and the slab's, as single points on the r²SCAN structure. The slab and the free atoms are each neutral, and each the lowest that a few starting spins led to. The other methods start from r²SCAN's electronic states, and only rVV10 has long-range dispersion. Nothing relaxes, so it's more than a desorption energy.", "eV": {"r²SCAN": 22.62, "r²SCAN+rVV10": 22.9, "PBEsol": 21.91, "RPBE": 20.04, "HSE06": 23.3}, "the_methods": "agree that it costs energy", "spread_eV": 3.27, "spread_%_of_r²SCAN's": 14.4, "moments_in_r²SCAN_μB": {"free ZrF": 3, "the slab that is left": 3.0}}, "trials_in_r²SCAN": [{"kick_eV": 7.853, "outcome": "the Zr turned back", "after_fs": 326, "steps_calculated": 111, "highest_rise_of_the_group's_centre_Å": 2.55, "drift_of_the_total_energy_%_of_the_kick": 8.9}, {"kick_eV": 8.285, "outcome": "ZrF₄ leaves", "after_fs": 397, "steps_calculated": 135, "highest_rise_of_the_group's_centre_Å": 3.88, "binding_that_remains_eV": 0.01, "spare_eV": 0.07, "drift_of_the_total_energy_%_of_the_kick": 9.9}, {"kick_eV": 8.741, "outcome": "ZrF₄ leaves", "after_fs": 286, "steps_calculated": 99, "highest_rise_of_the_group's_centre_Å": 3.63, "binding_that_remains_eV": 0.08, "spare_eV": 0.31, "drift_of_the_total_energy_%_of_the_kick": 8.4}, {"kick_eV": 11.73, "outcome": "ZrF₄ leaves", "after_fs": 186, "steps_calculated": 73, "highest_rise_of_the_group's_centre_Å": 3.9, "binding_that_remains_eV": 0.07, "spare_eV": 2.21, "drift_of_the_total_energy_%_of_the_kick": 4.0}, {"kick_eV": 19.55, "outcome": "ZrF₄ leaves", "after_fs": 104, "steps_calculated": 61, "highest_rise_of_the_group's_centre_Å": 3.36, "kinetic_energy_along_the_normal_eV": 7.21, "binding_that_remains_eV": -0.13, "spare_eV": 7.1, "drift_of_the_total_energy_%_of_the_kick": 2.0}, {"kick_eV": 31.97, "outcome": "ZrF₄ leaves", "after_fs": 95, "steps_calculated": 71, "highest_rise_of_the_group's_centre_Å": 4.44, "kinetic_energy_along_the_normal_eV": 13.24, "binding_that_remains_eV": 0.1, "spare_eV": 12.97, "drift_of_the_total_energy_%_of_the_kick": 0.7}], "the_slowest_flight_that_left": {"about": "In r²SCAN, after the kick of 8.285 eV. The rise, the kinetic energy and the pull are along the normal, for the centre of mass of the kicked atoms with any ligands that hung on them, less any that have broken away. Their moment is that within the PAW spheres, which hold only part of it.", "columns": ["fs", "rise_Å", "kinetic_energy_eV", "the_cell's_potential_energy_eV", "pull_back_eV_per_Å", "moment_μB"], "rows": [[14.87, 0.54, 6.52, 1.6, 5.83, 0.0], [31.56, 1.03, 3.15, 3.64, 7.71, 0.0], [64.01, 1.52, 0.71, 4.56, 1.46, 0.0], [126.98, 2.01, 0.32, 5.38, 0.46, 0.0], [186.97, 2.53, 0.55, 5.83, 1.89, 0.0], [246.88, 3.01, 0.17, 5.72, 2.64, 0.0], [348.58, 3.51, 0.15, 5.5, 0.32, 0.0]], "hardest_pull_eV_per_Å": 7.71, "at_a_rise_of_Å": 1.03, "as_ZrF₄_comes_clear": {"angle_from_the_normal_deg": 32, "kinetic_energy_of_its_sideways_motion_eV": 0.13, "kinetic_energy_of_its_rotation_and_vibration_eV": 1.54, "kinetic_energy_of_the_slab_eV": 2.13, "largest_move_of_an_atom_of_the_slab_Å": 1.86}}, "tests_of_the_method": {"The frozen removal energy in r²SCAN on a shifted 2×2 mesh": {"eV": 22.61, "difference_eV": -0.01, "difference_%": 0.0}}, "structure": {"about": "In Å, with atoms counted from 0.", "cell": [[11.97, 0.0, 0.0], [-4.981, 11.115, 0.0], [0.0, 0.0, 25.5]], "symbols": ["O", "O", "O", "O", "O", "O", "O", "O", "O", "Zr", "Zr", "Zr", "O", "O", "O", "Zr", "Zr", "Zr", "Zr", "Zr", "Zr", "O", "O", "O", "Zr", "Zr", "Zr", "O", "O", "O", "O", "O", "O", "O", "O", "O", "O", "O", "O", "O", "O", "O", "O", "O", "O", "Zr", "Zr", "Zr", "O", "O", "O", "Zr", "Zr", "Zr", "Zr", "Zr", "Zr", "O", "O", "O", "Zr", "Zr", "Zr", "O", "O", "O", "O", "O", "O", "O", "O", "O", "O", "O", "O", "Zr", "Zr", "Zr", "Zr", "Zr", "Zr", "Zr", "Zr", "Zr", "Zr", "Zr", "Zr", "O", "O", "O", "O", "O", "F", "O", "F", "F", "F", "F", "F", "F", "F", "F", "F", "F", "F", "F", "F", "F", "O", "F", "F", "F", "F", "F", "F", "F", "F", "F", "F", "F", "F", "F"], "positions": [[-3.298, 10.642, 2.0], [2.352, 6.937, 2.0], [8.003, 3.232, 2.0], [5.032, 4.147, 2.446], [10.682, 0.442, 2.446], [-0.619, 7.852, 2.446], [4.436, 0.532, 2.537], [5.106, 7.942, 2.537], [-1.214, 4.237, 2.537], [-1.773, 9.757, 2.899], [3.877, 6.052, 2.899], [9.528, 2.347, 2.899], [2.582, 4.364, 2.926], [8.232, 0.659, 2.926], [-3.069, 8.069, 2.926], [3.832, 2.599, 3.155], [4.501, 10.009, 3.155], [-1.819, 6.304, 3.155], [0.657, 3.833, 3.431], [6.307, 0.128, 3.431], [6.976, 7.538, 3.431], [1.8, 2.027, 3.142], [2.47, 9.437, 3.142], [8.12, 5.732, 3.142], [0.589, 0.353, 3.428], [1.258, 7.762, 3.428], [6.909, 4.058, 3.428], [5.876, 2.143, 3.948], [6.546, 9.553, 3.948], [0.226, 5.848, 3.948], [0.108, 9.667, 4.149], [5.758, 5.962, 4.149], [-0.562, 2.257, 4.149], [-2.708, 10.508, 4.498], [2.943, 6.803, 4.498], [8.593, 3.098, 4.498], [3.78, 3.014, 5.138], [4.442, 10.459, 5.138], [-1.847, 6.726, 5.146], [1.081, 3.905, 5.493], [6.68, 0.149, 5.499], [7.334, 7.635, 5.505], [0.261, 0.337, 5.75], [0.92, 7.71, 5.729], [6.584, 4.071, 5.712], [5.573, 2.049, 6.075], [6.141, 9.529, 6.131], [-0.058, 5.737, 6.02], [4.236, 0.457, 6.165], [4.876, 7.893, 6.195], [-1.37, 4.188, 6.121], [0.379, 9.701, 6.275], [6.042, 6.003, 6.256], [-0.269, 2.309, 6.228], [-2.69, 11.008, 6.542], [2.94, 7.281, 6.536], [8.595, 3.599, 6.548], [-1.543, 9.145, 6.644], [4.131, 5.466, 6.704], [9.816, 1.796, 6.633], [2.848, 3.839, 6.777], [8.473, 0.234, 6.754], [-2.897, 7.626, 6.715], [1.775, 1.931, 7.165], [2.441, 9.303, 7.123], [8.088, 5.73, 7.089], [1.655, 5.64, 7.303], [7.372, 2.006, 7.074], [-4.046, 9.377, 7.301], [4.534, 2.868, 7.654], [5.111, 10.403, 7.695], [3.11, 7.386, 8.752], [9.172, 3.998, 8.592], [2.56, 3.713, 8.975], [-2.965, 7.601, 8.903], [1.806, 1.745, 9.334], [2.06, 9.214, 9.215], [8.03, 5.659, 9.247], [2.131, 5.663, 9.65], [7.348, 2.422, 11.693], [-3.705, 9.512, 9.591], [4.73, 3.512, 9.626], [5.046, 10.85, 9.914], [-1.006, 7.127, 10.092], [-0.81, 11.151, 11.202], [4.942, 7.493, 10.1], [-1.35, 3.78, 9.967], [4.27, 5.456, 9.874], [3.643, 1.8, 10.323], [3.782, 9.269, 10.268], [-2.495, 11.046, 8.618], [6.297, 9.126, 9.812], [0.624, 10.59, 8.227], [-2.292, 5.613, 10.459], [-5.603, 4.473, 8.551], [0.118, 0.37, 9.17], [-3.039, 11.198, 10.97], [-1.31, 10.705, 12.948], [1.366, 13.218, 9.798], [6.192, 6.945, 8.261], [-3.387, 8.584, 11.267], [-1.301, 9.356, 10.159], [2.147, 5.03, 11.461], [2.464, 13.834, 13.549], [-0.132, 3.081, 8.273], [-0.836, 7.398, 11.95], [6.78, 6.571, 10.628], [1.336, 7.55, 10.526], [0.054, 5.371, 9.73], [-1.224, 6.456, 7.618], [0.331, 8.128, 8.484], [7.985, 0.061, 8.867], [4.527, 7.309, 11.935], [8.357, 0.734, 11.279], [7.546, 4.217, 10.737], [5.729, 1.062, 12.11], [0.964, 10.153, 10.728], [5.025, 12.873, 9.479], [5.981, 11.178, 11.55], [-2.457, 3.08, 11.57], [0.413, 2.639, 10.638], [5.433, 3.488, 11.608]], "held_atoms": [0, 1, 2, 3, 4, 5, 6, 7, 8, 9, 10, 11, 12, 13, 14, 15, 16, 17, 18, 19, 20, 21, 22, 23, 24, 25, 26, 27, 28, 29, 30, 31, 32, 33, 34, 35], "kicked_atoms": [79, 103], "direction_of_the_kick": [0, 0, 1], "moves_of_over_0.2_Å_by_the_end_of_the_trial_at_8.285_eV": {"O 48": [0.04, 0.04, 0.24], "O 72": [-0.19, -0.06, -0.09], "O 73": [-0.15, 0.03, -0.15], "O 74": [-0.17, -0.08, -0.15], "Zr 79": [-0.81, 0.95, 3.93], "Zr 82": [0.1, -0.17, -0.13], "Zr 83": [-0.16, -0.12, 0.3], "Zr 84": [0.19, 0.19, -0.78], "Zr 86": [-0.25, -0.19, 0.02], "O 88": [-0.19, 0.21, -0.17], "O 90": [0.12, 0.04, 0.18], "O 91": [0.14, -0.09, 0.12], "F 92": [-0.2, -0.17, 0.22], "O 93": [-0.26, -0.1, -0.01], "F 94": [-0.22, 0.2, -0.35], "F 95": [0.12, -0.13, 0.29], "F 96": [0.44, -0.4, 0.21], "F 97": [1.18, 1.21, -0.79], "F 98": [-0.69, -0.61, -0.25], "F 100": [0.42, -0.35, -0.11], "F 101": [0.14, -0.26, -0.36], "F 103": [-0.32, -0.25, 3.66], "F 105": [0.19, -0.38, 0.26], "F 107": [-0.31, 0.08, -0.15], "F 110": [0.32, -0.03, -0.48], "F 113": [-0.7, 2.51, 2.79], "F 114": [-0.88, -0.37, -0.38], "F 115": [-1.22, 2.06, 3.01], "F 117": [0.06, -0.13, -0.24], "F 118": [-0.68, 0.29, -0.07], "F 119": [-0.08, -0.16, -0.15], "F 120": [-0.18, -0.13, 0.03], "F 121": [1.77, 1.65, 4.35]}}, "run_times": ["r²SCAN relaxation in VASP (122 atoms): 1,051 s on 32 vCPUs (AMD EPYC).", "single point in VASP (r²SCAN), 9 runs (117 to 122 atoms): 152 to 9,246 s each on 32 vCPUs (AMD EPYC, Intel Xeon).", "single points of a free atom or molecule in VASP, in several spin states (r²SCAN), 6 runs (2 to 5 atoms): 259 to 690 s each on 16 vCPUs (AMD EPYC, Intel Xeon).", "a leg of a r²SCAN trajectory in VASP, 21 runs (122 atoms): 1,097 to 7,914 s each on 32 vCPUs (AMD EPYC, Intel Xeon).", "single points in VASP (r²SCAN, r²SCAN+rVV10, PBEsol, RPBE), 2 runs (120 to 122 atoms): 237 to 2,087 s each on 32 vCPUs (AMD EPYC).", "single points of a free atom or molecule in VASP, in several spin states (r²SCAN, r²SCAN+rVV10, PBEsol, RPBE) (2 atoms): 317 s on 16 vCPUs (Intel Xeon).", "r²SCAN single point in VASP, with Bader's charges by critic2 (122 atoms): 203 s on 32 vCPUs (AMD EPYC).", "single points in VASP (r²SCAN, HSE06), 2 runs (120 to 122 atoms): 1,410 to 8,875 s each on 32 vCPUs (AMD EPYC).", "single points of a free atom or molecule in VASP, in several spin states (r²SCAN, HSE06) (2 atoms): 311 s on 16 vCPUs (AMD EPYC)."]}